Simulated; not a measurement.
{"formula": "Ba2Pt6AlSi", "space_group": "R-3m", "property": "relaxed structure and formation energy", "method": {"name": "r²SCAN", "program": "our DFT code", "known_error": "On alloys and other crystals with few anions or none in our tests, it missed measured formation enthalpies by 0.05 eV per atom and volumes by 1.5% on average. Its competing phases and elements may have used any of our builds. Put on one zero, their energies agreed within 0.13 meV per atom in nine of ten, but about one magnetic run in fifty ended in another state."}, "notes": ["A learned potential took the relaxation's first steps, and DFT finished it. No distortion of lower symmetry was looked for, except any that an order of spins or orbitals brings, so the crystal may be unstable against one.", "The values with spin–orbit coupling rest on a further run, with no atom moved. All the others leave it out. In our tests on six compounds, our DFT code and VASP differed by 0.01 eV per atom on average in the coupling's effect on the formation energy.", "The hull is built from a list of measured and predicted phases of these elements, in the same method. Most of those were relaxed by a learned potential and then loosely by DFT, which in a few left the potential's cell as it was.", "In our tests the cohesive energies of 22 transition metals missed by 0.4 eV per atom on average, and a compound carries its elements' errors in proportion.", "The states at the Fermi level are averaged over about 0.1 eV.", "The formation energy is relative to bcc Ba, fcc Pt, fcc Al and diamond Si.", "Our list of phases has no other structure of this formula, so none was compared."], "structure": {"cell": {"a": 6.649, "c": 16.738}, "sites": [["Ba", "6c", 0, 0, 0.2926], ["Pt", "18h", 0.1354, 0.8646, 0.1202], ["Al", "3a", 0, 0, 0], ["Si", "3b", 0, 0, 0.5]], "relaxed_in": "r²SCAN", "before_relaxation": {"source": "a calculated one from the Alexandria database", "space_group": "R-3m", "cell": {"a": 6.701, "c": 16.854}, "sites": [["Ba", "6c", 0, 0, 0.2929], ["Pt", "18h", 0.1355, 0.8645, 0.12], ["Al", "3a", 0, 0, 0], ["Si", "3b", 0, 0, 0.5]]}}, "values": {"formation_energy_eV_per_atom": -0.902, "energy_above_hull_meV_per_atom": 61, "cohesive_energy_eV_per_atom": 5.54, "band_gap_eV": 0.0, "states_at_fermi_level_per_eV_per_atom": 0.58, "unenhanced_sommerfeld_coefficient_mJ_per_K2_per_mol_of_atoms": 1.38, "density_g_per_cm3": 11.66, "volume_Å3_per_atom": 21.36, "magnetic_order": "none", "formation_energy_with_spin_orbit_eV_per_atom": -0.864, "band_gap_with_spin_orbit_eV": 0.0, "states_at_fermi_level_with_spin_orbit_per_eV_per_atom": 0.57, "dimensions_of_bonding": 3, "is_polar": false, "nearest_neighbours_Å": {"Pt–Si": 2.41, "Pt–Al": 2.54, "Ba–Pt": 3.28}, "neighbours": {"Ba": "12 Pt (3 at 3.28, 3 at 3.53 and 6 at 3.60 Å), 1 Si at 3.47 Å, 3 Al at 3.90 Å and 3 Ba at 4.07 Å", "Pt": "1 Si at 2.41 Å, 1 Al at 2.54 Å, 4 Pt (2 at 2.70 and 2 at 2.76 Å) and 4 Ba (1 at 3.28, 1 at 3.53 and 2 at 3.60 Å)", "Al": "6 Pt at 2.54 Å and 6 Ba at 3.90 Å [icosahedron]", "Si": "6 Pt at 2.41 Å and 2 Ba at 3.47 Å"}, "lowest_mixture_of_other_formulas": [{"formula": "Ba2Pt4Si", "space_group": "I-4m2", "share_of_atoms": 0.7, "formation_energy_eV_per_atom": -0.989, "structure_is_from": "our own calculations"}, {"formula": "Pt2Al", "space_group": "Pmma", "share_of_atoms": 0.3, "formation_energy_eV_per_atom": -0.906, "structure_is_from": "the Materials Project"}], "energy_above_that_mixture_meV_per_atom": 61}, "notes_on_the_results": {"notes": ["No lower state came from starting with parallel spins."]}, "run_times": {"relaxation_and_ground_state": ["The learned potential PET-MAD, first guess at the structure, which DFT may not use (10 atoms): 10 s on 4 vCPUs (Intel Xeon).", "Our DFT code, r²SCAN single point, 5 runs (10 atoms): from 6 s (196 k-points, light settings) to 26 s (432 k-points) on 4 vCPUs (AMD EPYC), summing to 86 s.", "Our DFT code, r²SCAN relaxation (10 atoms, 6×6×6 k-mesh, 4 steps): 8 s on 16 vCPUs (AMD EPYC).", "Our DFT code, r²SCAN single point with band energies (10 atoms, 6×6×6 k-mesh, bands at 111 k-points): 7 s on 16 vCPUs (AMD EPYC).", "Our DFT code, r²SCAN single point with density of states (10 atoms, 108 k-points, 864-point k-mesh for the density of states): 12 s on 16 vCPUs (AMD EPYC).", "Our DFT code, r²SCAN+SOC single point with density of states (10 atoms, 108 k-points, 864-point k-mesh for the density of states): 30 s on 16 vCPUs (AMD EPYC).", "Together these used 22 vCPU-minutes."]}}